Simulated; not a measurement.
{"formula": "Cs2Mg3Te4", "space_group": "Ibam", "property": "Bader charges", "method": {"name": "r²SCAN+rVV10, with Bader's analysis of the density", "program": "our DFT code", "known_error": "In our tests on over 100 crystals, our DFT code's and VASP's mean charges of an element differed by 0.01 e in the median, and by about 0.3 e at most, in perchlorates, where our DFT code's match a calculation with all the electrons."}, "notes": ["A Bader charge is not an oxidation state: in a salt it's usually smaller, and in an alloy it also counts how the atoms share the space.", "Our own script averages the atoms' charges, and gives any maximum of the density on a bond between two like atoms of a non-metal or metalloid to those atoms.", "The values leave out spin–orbit coupling.", "The remaining notes are on the crystal's structure and ground state.", "The gap in r²SCAN+rVV10 is typically 20 to 30% too narrow, by our tests.", "With spin–orbit coupling a gap in r²SCAN+rVV10 is usually too narrow, so it needn't be nearer the real one than the gap without."], "values": {"mean_charges_e": {"Cs": 0.79, "Mg": 1.6, "Te": -1.6}, "mean_basin_volumes_Å3": {"Cs": 40.3, "Mg": 7.4, "Te": 58.4}}, "structure": {"cell": {"a": 6.662, "b": 12.961, "c": 15.572}, "sites": [["Cs", "8j", 0.2315, 0.3792, 0], ["Mg", "4a", 0, 0, 0.25], ["Mg", "8g", 0, 0.2671, 0.25], ["Te", "16k", 0.2265, 0.1311, 0.1451]], "relaxed_in": "r²SCAN+rVV10", "starting_structure": "a calculated one from the Open Quantum Materials Database"}, "ground_state": {"method": "r²SCAN+rVV10", "program": "our DFT code", "energy_above_hull_meV_per_atom": 0, "magnetic_order": "none"}, "run_times": {"this_property": ["Our DFT code, r²SCAN+rVV10 single point with Bader charges (18 atoms, 72 k-points): 24 s on 16 vCPUs (Intel Xeon)."]}}